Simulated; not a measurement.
{"formula": "KAg11V4O16", "space_group": "Pbca", "property": "relaxed structure and ground state", "method": {"name": "PBE", "program": "dft", "in_general": "The crystal is relaxed with density functional theory in a plane-wave PAW code, using PBE, a GGA functional, with spin. DFT starts from a learned potential's guess (PET-MAD or PET-OMat) where that lies near the starting structure, and from the starting structure too where the guess goes far. A few collinear magnetic orders are tried wherever a moment survives, and the relaxation keeps the starting symmetry unless such an order lowers it. All this is at 0 K, for perfectly ordered crystals, without zero-point energy, spin–orbit coupling, a Hubbard U or long-range dispersion forces."}, "structure": {"cell": {"a": 10.414, "b": 17.375, "c": 10.756}, "sites": [["K", "4a", 0, 0, 0], ["Ag", "4b", 0, 0, 0.5], ["Ag", "8c", 0.0263, 0.1361, 0.2713], ["Ag", "8c", 0.0321, 0.635, 0.7927], ["Ag", "8c", 0.2161, 0.6224, 0.9892], ["Ag", "8c", 0.2151, 0.1193, 0.4721], ["Ag", "8c", 0.25, 0.2461, 0.76], ["V", "8c", 0.0013, 0.2383, 0.9773], ["V", "8c", 0.2441, 0.0026, 0.7318], ["O", "8c", 0.0805, 0.6749, 0.434], ["O", "8c", 0.0849, 0.0014, 0.6792], ["O", "8c", 0.0856, 0.1997, 0.5771], ["O", "8c", 0.1107, 0.1884, 0.8853], ["O", "8c", 0.1065, 0.709, 0.1213], ["O", "8c", 0.175, 0.0765, 0.1719], ["O", "8c", 0.179, 0.5838, 0.6769], ["O", "8c", 0.2403, 0.0015, 0.8929]], "relaxed_in": "PBE", "starting_structure": "a measured one from the Crystallography Open Database", "before_relaxation": {"space_group": "Pbca", "cell": {"a": 10.545, "b": 16.533, "c": 10.629}, "sites": [["K", "4a", 0, 0, 0], ["Ag", "4b", 0, 0, 0.5], ["Ag", "8c", 0.0185, 0.133, 0.2771], ["Ag", "8c", 0.0263, 0.632, 0.7862], ["Ag", "8c", 0.2149, 0.6259, 0.9903], ["Ag", "8c", 0.2156, 0.1233, 0.4781], ["Ag", "8c", 0.2449, 0.2462, 0.7547], ["V", "8c", 0.0012, 0.2316, 0.9866], ["V", "8c", 0.2405, 0.001, 0.7363], ["O", "8c", 0.0813, 0.6674, 0.421], ["O", "8c", 0.0836, 0.0002, 0.6836], ["O", "8c", 0.0892, 0.2055, 0.5844], ["O", "8c", 0.104, 0.1804, 0.8909], ["O", "8c", 0.104, 0.7136, 0.1089], ["O", "8c", 0.185, 0.0844, 0.1836], ["O", "8c", 0.1846, 0.5846, 0.6779], ["O", "8c", 0.2436, 0.0029, 0.8977]]}}, "values": {"volume_Å3_per_atom": 15.21, "density_g_per_cm3": 5.75, "formation_energy_eV_per_atom": -1.203, "band_gap_eV": 1.0, "least_direct_gap_eV": 1.0, "magnetic_order": "none"}, "measured": ["The calculation began from the structure of COD 1509622 (Jansen and Kovalevskiy, Zeitschrift fuer Anorganische und Allgemeine Chemie, 2006, doi:10.1002/zaac.200500411)."], "notes_on_the_results": {"notes": ["Relaxed KAg₁₁V₄O₁₆: space group Pbca, 128 atoms in the primitive cell, 15.21 Å³ per atom, 5.75 g/cm³", "Neighbours: K has 8 O at 2.76 to 3.23 Å [2 more O at 3.56 Å]. Ag1 has 4 O (2 at 2.12 and 2 at 2.94 Å, the nearest two 180° apart) and 4 Ag (2 at 3.07 and 2 at 3.10 Å). Ag2 and Ag3 have 4 O (2 at 2.15 to 2.20 and 2 at 2.56 to 2.71 Å, the nearest two 169 to 172° apart) and 2 Ag at 2.86 to 3.10 Å [AgO₄, with angles of 88 to 172°]. Ag4 and Ag5 have 4 O at 2.25 to 2.54 Å and 2 Ag at 2.86 to 3.10 Å [AgO₄, with angles of 82 to 156°]. Ag6 has 5 O (2 at 2.22 to 2.25 and 3 at 2.73 to 3.05 Å, the nearest two 173° apart) and 2 Ag at 3.00 and 3.10 Å [1 more O at 3.32 Å]. V1 and V2 have 4 O at 1.69 to 1.80 Å [VO₄ tetrahedron]. O1 has 1 V at 1.69 Å, 3 Ag (1 at 2.37, 1 at 2.56 and 1 at 2.92 Å) and 1 K at 3.23 Å. O2 has 1 V at 1.75 Å and 3 Ag (1 at 2.12, 1 at 2.64 and 1 at 2.71 Å). O3 has 1 V at 1.76 Å and 3 Ag (1 at 2.17, 1 at 2.25 and 1 at 2.73 Å). O4 and O5 have 1 V at 1.74 to 1.80 Å and 3 Ag at 2.20 to 2.60 Å. O6 has 1 V at 1.74 Å, 2 Ag at 2.15 and 2.41 Å and 1 K at 2.92 Å. O7 has 1 V at 1.73 Å, 2 Ag at 2.16 and 2.54 Å and 1 K at 3.04 Å. O8 has 1 V at 1.73 Å, 3 Ag (1 at 2.31, 1 at 2.39 and 1 at 2.94 Å) and 1 K at 2.76 Å. The shortest Ag–V distance is 3.12 Å, K–Ag 3.63 Å and K–V 3.65 Å.", "DFT ends in this structure both from the starting structure and from a learned potential's guess.", "Formation energy: −1.203 eV per atom, from bcc K (space group Im-3m), fcc Ag (space group Fm-3m), bcc V (space group Im-3m) and O₂ molecules.", "Magnetism: no moments. No lower state came from starting with parallel or opposed spins.", "Band gap (PBE): 1.00 eV, direct, at Γ."]}, "run_times": {"this_calculation": ["The learned potential PET-OMat, first guess at the structure, which DFT may not use (128 atoms): 26 s on 4 vCPUs (AMD EPYC).", "PBE single point, 8 runs (128 atoms): from 63 s (8 k-points, spin-polarised, light settings) to 6.3 min (32 k-points) on 16 vCPUs, summing to 19 min.", "PBE relaxation, 2 runs (128 atoms): 99 s (8 k-points, 7 steps) and 3.8 min (18 k-points, 8 steps) on 16 vCPUs (AMD EPYC).", "PBE single point with band energies, 2 runs (128 atoms, 18 k-points): 5.2 min (bands at 19 k-points) and 5.9 min (bands at 74 k-points) on 16 vCPUs.", "Together these used 9.4 vCPU-hours."]}}